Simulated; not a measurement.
{"fragment": "cyclo[CCCH2CHCHCHCHCH]", "formula": "C8H7", "face": "Cu(111)", "about": "Part of a network of reactions for the thermal atomic layer deposition of Cu on itself. The slab was cut from the crystal at rev-vdW-DF2's lattice (a = 3.608 Å), and is 6.2 Å thick, with its lowest 50% of atoms held. In rev-vdW-DF2's tests of this slab with Cl, CO and an adatom, a finer k-mesh than the energies' moved an energy of adsorption by up to 0.02 eV (1.4%), a wider cell (where the site was the same) by 0.03 eV (2.2%), and more held layers by 0.04 eV (3.0%), where the percentages are of those energies' mean size.", "method": "Plane-wave PAW DFT. rev-vdW-DF2 made the structures and vibrations, from starts that learned potentials proposed, and r²SCAN+rVV10, optB88-vdW and RPBE are single points on those structures. optB88-vdW is close kin to rev-vdW-DF2, so their agreement shows little, and RPBE has no dispersion, so it binds large fragments too weakly. A star marks what is adsorbed. Each fragment is alone in its cell on a clean face, where a film that grows is crowded and rough. Energies are electronic, with no zero-point energy unless they say so. The slab is Cu64, with its lowest 32 atoms held, in a cell of 0.90 nm² by 22.5 Å, with a dipole correction. Its k-mesh is 2×2 shifted for structures and 4×4 shifted for energies, which are extrapolated from a Gaussian smearing of 0.2 eV. Each energy had a search for lower electronic states. rev-vdW-DF2's also tested for a magnet, and the other methods have spin only where it found one. Free molecules and solids were relaxed in rev-vdW-DF2 too, in cells and meshes of their own, and each method has one cutoff for them and the slab. Atoms count as bonded within 1.22 times the sum of their covalent radii plus 0.1 Å, and hollows of different stacking aren't told apart. Wavenumbers are with the slab held still, so by the reduced mass the stretch of a bond to one of its atoms is too low, by up to about half where that atom is much the lighter.", "search": "The learned potential PET-MAD relaxed 112 starts, which were made by docking it at random sites. It then tried 96 changes to the lowest. Another learned potential relaxed 144 more starts. DFT relaxed 4 of the proposed structures.", "known_errors": ["Against 9 binding energies of H, O and small molecules on Ru, Rh and Ir, derived from measurements, the mean absolute error was 0.33 eV (29% of the mean size) in rev-vdW-DF2, 0.49 (43%) in r²SCAN+rVV10, 0.33 (29%) in optB88-vdW and 0.29 (25%) in RPBE. In rev-vdW-DF2, all of them were too strong. RPBE's error is mostly that of NH₃ and two alkanes, which it binds too weakly or not at all. In rev-vdW-DF2, 7 differences between them of over 0.2 eV (0.61 on average) were 25% off, and 100% had the right sign. So rev-vdW-DF2 missed our pass mark (0.2 eV and 25%, with differences under 50% off and 85% right in sign). Trends between faces are barely tested. No measured case had a halogen, a precursor or a large ligand, or was on Mo or a compound.", "A random 75 early fragments were searched again, about three times as hard and from another seed. In rev-vdW-DF2 that found a state over 0.1 eV lower (3% of a mean formation energy) in 6 of them, by at most 0.8 eV. The larger ones among them had had about 50 to 65 starts on PET-MAD, where later ones have 112."], "first_starts_that_became_something_else_on_PET-MAD": {"cyclo[C(C)CH2CHCHCHCHCH]*": 2, "[C]1[C][CH]2[CH][CH][CH][CH]2[CH2]1*": 2, "[C]1[CH2][CH][CH]2[CH][CH][CH][C]12*": 1, "[C]1[CH][CH][CH]2[CH][CH][CH2][C]12*": 1}, "formation_energy_eV": {"reaction": "8 CH4(g) → cyclo[CCCH2CHCHCHCHCH]* + 12.5 H2(g)", "rev-vdW-DF2": 10.19, "r²SCAN+rVV10": 10.93, "optB88-vdW": 10.17, "RPBE": 12.93, "range": "2.76 eV, 25% of their mean size (0.76 eV without RPBE)", "signs": "agree"}, "in_rev-vdW-DF2": {"bonded": "C to 3 Cu (×2); C to 1 Cu (×2)", "bonds_to_the_slab_Å": {"C1–Cu(s)": [2.05, 2.14, 2.19], "C2–Cu(s)": [2.04, 2.09, 2.35], "C10–Cu(s)": [2.36], "C14–Cu(s)": [2.22]}, "own_bonds_Å": {"C1–C2": 1.36, "C2–C3": 1.54, "C3–C6": 1.5, "C6–C8": 1.38, "C8–C10": 1.45, "C10–C12": 1.41, "C1–C14": 1.42, "C12–C14": 1.42}, "bader_charge_e": -0.69, "bader_charges_e": {"C1": -0.37, "C2": -0.27, "C3": 0.06, "C6": -0.05, "C8": -0.07, "C10": -0.1, "C12": -0.04, "C14": -0.08}, "work_function_eV": {"clean": 5.02, "with_it": 4.05}, "d_band_centre_of_the_bonded_atoms_when_clean_eV": -2.44, "largest_move_of_a_slab_atom_Å": 0.17, "wavenumbers_cm-1": "64 77 112 136 156 196 238 243 296 350 418 456 553 596 661 683 708 770 790 832 849 891 912 924 959 1014 1095 1146 1215 1231 1273 1337 1376 1418 1423 1428 1510 1519 2917 2990 3000 3023 3036 3047 3048", "poses_and_their_eV_above_it_on_the_structures_mesh": [["C to 3 Cu (×2); C to 1 Cu (×2)", 0.0], ["C to 3 Cu; C to 2 Cu; C to 1 Cu (×2)", 0.03], ["C to 3 Cu (×2); C to 1 Cu", 0.04]], "structure_Å": "C1 0.00 0.00 1.47; C2 -1.00 -0.92 1.54; C3 -1.08 -1.77 2.81; H4 -0.77 -1.15 3.67; H5 -2.10 -2.12 3.00; C6 -0.16 -2.95 2.67; H7 -0.63 -3.94 2.77; C8 1.20 -2.96 2.46; H9 1.63 -3.97 2.48; C10 2.24 -1.95 2.38; H11 3.23 -2.38 2.60; C12 2.22 -0.54 2.48; H13 3.16 -0.08 2.82; C14 1.17 0.37 2.20; H15 1.27 1.39 2.56; Cu(s) 1.36 0.84 0.04; Cu(s) 0.11 -1.48 -0.13; Cu(s) -1.22 0.92 0.10; Cu(s) -2.40 -1.37 0.12; Cu(s) 2.73 -1.44 0.13"}, "run_times": ["a search for a fragment's poses with the learned potential PET-MAD (79 atoms): 1,083 s on 16 vCPUs (Intel Xeon).", "relaxations with a learned potential, and not DFT (79 atoms): 23 s on one shared H100.", "rev-vdW-DF2 relaxation of a slab, 5 runs (64 to 79 atoms): 33 to 1,011 s each on 16 vCPUs (AMD EPYC, Intel Xeon).", "rev-vdW-DF2 single point on a slab, with a search for lower electronic states, 3 runs (64 to 79 atoms): 61 to 339 s each on 16 vCPUs (AMD EPYC, Intel Xeon).", "r²SCAN+rVV10 single point on a slab, with a search for lower electronic states, 2 runs (64 to 79 atoms): 156 to 556 s each on 16 vCPUs (AMD EPYC, Intel Xeon).", "optB88-vdW single point on a slab, with a search for lower electronic states, 2 runs (64 to 79 atoms): 51 to 128 s each on 16 vCPUs (AMD EPYC, Intel Xeon).", "RPBE single point on a slab, with a search for lower electronic states, 2 runs (64 to 79 atoms): 42 to 100 s each on 16 vCPUs (AMD EPYC, Intel Xeon).", "rev-vdW-DF2 force constants of an adsorbate by finite differences in the DFT code, 3 runs (79 atoms): 458 to 1,020 s each on 16 vCPUs (AMD EPYC, Intel Xeon)."]}